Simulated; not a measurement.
{"material": "amorphous SiO₂/largely crystalline HfO₂ with an oxide layer of 75% Zr and 25% Mg", "family": "dipole layers between amorphous silica and largely crystalline hafnia", "design": {"dopant": "Mg", "codopant": "Zr", "share": 75}, "added_cations_1e14_per_cm2": {"Mg": 1.81, "Zr": 5.44}, "method": "Learned potentials made this structure. NEP89 quenched the two films, and PET-MAD relaxed them, and then, with every mass set to 25 u, melted the middle of the stack at 5000 K, held it at 3200 K for 4.5 ps, cooled it to 1400 K in 9 ps and then to 100 K, and relaxed it. r²SCAN at 500 eV (PAW, Γ point, dipole correction) then relaxed it for up to 12 steps, towards 0.12 eV/Å. Atoms tagged 0 stayed where the potentials put them, and those tagged 2 moved as one body. The undoped stacks' and crystalline oxides' values were calculated beforehand in the DFT code, with the same PAW files. A threshold shift is the vacuum step of a blank, which is the same stack with a layer of HfO₂, less this stack's.", "check_against_measurements": "This method missed its check: for six elements, differences between mean shifts were 0.32 V off, where 0.25 was allowed and predicting no change gives 0.44. That supports a large change's direction, and not its size. The other quantities are unchecked. No measured shift was compared for Zr.", "limits": "There is no silicon channel, gate metal or fixed charge, and the layer was put at the interface by hand. The potentials have no explicit long-range electrostatics. PET-MAD's energies favour large dipoles more than r²SCAN's do, so it probably exaggerates differences between layers. The slab's free faces can set its gap. The melt's height is fixed by an assumed volume for each oxide, which the added thickness mostly repeats.", "note": "This is one small glass. Its step scatters from glass to glass by 0.6 to 1.2 V, depending on the layer, so only the mean of many is a prediction. A state's shares are as the DFT code divides it among the atoms, and another division would give other shares.", "zero_of_the_shifts": "The blank only adds HfO₂ to HfO₂, which should shift nothing, yet its vacuum step lies 0.26 ± 0.05 V from that of the stack with no layer, for an unknown cause. So the zero of these shifts is unsure by about that much, and those from the blank were mostly more negative than the measured ones. This layer's mean shift is negative from the blank and positive from the stack with no layer, so the calculation doesn't show which way it moves a threshold.", "threshold_shift_of_all_cells_V": {"mean": -0.092, "standard_error": 0.061, "cells": 128, "mean_from_the_stack_with_no_layer": 0.173}, "r2SCAN": {"vacuum_step_hafnia_less_silica_eV": -2.085, "slab_gap_eV": 3.946, "highest_filled_state_shares": {"O": 0.95, "Si": 0.02, "Hf": 0.01, "Mg": 0.01, "Zr": 0.01}, "lowest_empty_state_shares": {"O": 0.39, "Si": 0.0, "Hf": 0.61, "Mg": 0.0, "Zr": 0.0}, "threshold_shift_V": 0.389, "largest_force_left_eV_per_angstrom": 0.584, "dopants": {"Mg": {"effective_coordination_number": 4.14, "oxygen_bond_angstrom": 1.995, "share_of_its_oxygens_on_Si": 0.44, "share_of_its_oxygens_on_Hf": 0.33}, "Zr": {"effective_coordination_number": 5.26, "oxygen_bond_angstrom": 2.085, "share_of_its_oxygens_on_Si": 0.57, "share_of_its_oxygens_on_Hf": 0.35}}, "Si_O_Si_bridges": 40, "oxygens_on_one_Si": 16, "O_O_bonds": 0}, "structure_from_the_learned_potentials": {"cell_angstrom": [10.5, 10.5, 29.0], "elements": "O O O O O Si Si O O O O O O O Si O O Si O O O Si Si Si Si O O Si O O O Si O Si O O O O O O O Si O O O Si O Si O O Si Si O O Si O Si O O Si Si O O O Si O Si O O Si O Si O O O O Hf Hf O Hf Hf O O O O O O O O Hf O O Hf Hf O Hf O Hf Hf O O O Hf O Hf Hf O Hf O Hf O O O O Hf O Hf Hf O Hf O Hf O Hf O O O O O O O O O O O O O O O Hf Hf Hf O O O Mg O O O O O Zr Mg O O Zr O O Zr Zr O Zr Zr O O O", "tags": "0001000011000001111000010111010011111001001001101011111011010011100111102112122122111112222121222111112112221121221212221112111222121122212121121111111111111111111111", "positions_angstrom": [[8.595, 2.858, 5.349], [7.49, 2.323, 7.66], [4.572, 2.184, 7.944], [3.383, 2.106, 10.339], [8.938, 7.068, 8.601], [7.246, 3.088, 6.251], [4.482, 1.883, 6.355], [7.182, 4.684, 6.533], [1.934, 3.566, 15.117], [4.579, 0.059, 9.689], [0.291, 10.341, 8.014], [3.583, 8.041, 5.898], [9.866, 8.601, 6.308], [5.073, 6.066, 6.462], [10.054, 2.414, 5.952], [10.199, 4.469, 11.79], [0.972, 3.04, 10.167], [4.67, 1.654, 9.492], [3.082, 4.691, 10.241], [5.875, 2.416, 5.671], [7.478, 7.368, 6.499], [3.532, 6.531, 6.502], [8.811, 2.454, 8.582], [1.797, 9.815, 14.982], [6.568, 6.095, 7.036], [9.008, 3.801, 9.49], [5.863, 8.795, 12.737], [9.871, 0.265, 13.737], [2.935, 6.519, 8.022], [2.258, 3.12, 12.449], [10.207, 0.818, 5.614], [3.209, 9.513, 6.485], [5.305, 6.399, 12.121], [0.603, 9.237, 11.317], [0.422, 7.792, 12.007], [2.357, 8.354, 14.491], [8.971, 1.14, 9.507], [2.65, 5.409, 5.688], [6.499, 6.269, 8.657], [5.965, 2.215, 10.336], [4.184, 0.282, 6.11], [2.167, 3.931, 6.229], [0.77, 5.536, 9.504], [8.343, 9.506, 8.127], [10.048, 2.59, 7.562], [7.706, 6.832, 9.697], [10.11, 1.852, 13.954], [9.527, 10.202, 9.024], [8.45, 6.186, 10.99], [0.786, 3.398, 5.526], [2.429, 3.274, 10.84], [5.524, 7.872, 11.435], [9.922, 9.242, 10.21], [2.032, 9.561, 10.553], [10.41, 4.287, 10.184], [2.064, 4.099, 7.863], [3.44, 9.39, 9.71], [6.421, 10.247, 15.672], [1.741, 9.798, 5.89], [5.26, 5.18, 13.18], [8.673, 8.107, 7.332], [3.147, 9.31, 8.088], [4.2, 8.195, 10.528], [4.018, 5.301, 14.249], [7.824, 4.576, 15.065], [3.262, 2.797, 5.824], [2.335, 5.307, 8.934], [6.808, 7.986, 10.441], [5.105, 3.837, 12.263], [5.973, 2.484, 11.944], [7.389, 3.095, 15.767], [0.245, 10.005, 6.424], [3.986, 2.839, 23.584], [5.249, 2.884, 19.914], [2.03, 9.854, 16.59], [1.544, 2.838, 23.644], [9.157, 1.054, 19.405], [2.693, 4.588, 23.219], [9.193, 8.087, 21.63], [1.182, 9.642, 18.298], [0.105, 6.337, 22.12], [9.234, 9.843, 23.58], [0.58, 6.574, 16.041], [2.155, 4.926, 19.15], [5.313, 8.272, 18.002], [5.18, 9.948, 20.008], [0.143, 10.404, 12.34], [9.233, 2.842, 23.583], [6.792, 2.84, 23.637], [2.692, 1.088, 23.218], [6.473, 1.09, 21.819], [7.867, 3.147, 19.181], [7.939, 4.589, 23.211], [4.044, 4.49, 19.449], [1.544, 9.836, 23.643], [0.107, 2.839, 22.114], [9.196, 1.096, 21.626], [1.306, 2.999, 18.618], [4.0, 1.213, 19.522], [7.818, 6.288, 19.091], [2.874, 5.724, 16.723], [7.94, 1.094, 17.724], [2.692, 8.086, 23.22], [7.958, 5.606, 16.337], [1.167, 6.271, 17.946], [5.355, 6.34, 22.11], [6.469, 4.59, 21.82], [7.94, 8.089, 23.212], [4.793, 6.342, 19.887], [6.589, 2.732, 17.762], [3.945, 1.09, 21.632], [7.829, 8.23, 17.291], [6.793, 6.34, 23.636], [3.986, 9.842, 23.59], [8.939, 8.04, 19.406], [3.944, 8.094, 21.633], [4.016, 8.286, 19.531], [7.942, 1.09, 23.21], [1.221, 1.089, 21.828], [0.108, 9.837, 22.113], [10.33, 6.396, 19.95], [9.103, 4.718, 19.524], [10.422, 4.508, 18.008], [5.355, 2.839, 22.111], [7.867, 9.787, 19.448], [2.274, 7.794, 18.699], [2.571, 2.575, 20.068], [1.219, 4.59, 21.833], [1.546, 6.337, 23.651], [3.988, 6.34, 23.587], [10.319, 9.805, 19.955], [6.794, 9.84, 23.638], [5.37, 1.125, 17.935], [0.359, 1.143, 18.224], [9.19, 4.596, 21.627], [3.942, 4.594, 21.63], [9.234, 6.339, 23.591], [10.27, 2.866, 20.034], [1.221, 8.084, 21.831], [6.624, 9.934, 17.784], [5.354, 9.841, 22.114], [6.421, 6.628, 17.308], [0.971, 5.689, 13.524], [6.471, 8.091, 21.821], [5.986, 7.336, 15.53], [9.294, 7.327, 16.072], [10.311, 8.068, 17.926], [5.458, 4.588, 17.658], [8.244, 10.477, 13.881], [9.215, 4.603, 14.251], [6.624, 5.033, 14.062], [0.512, 3.584, 13.627], [3.478, 1.887, 13.559], [4.864, 2.493, 15.139], [0.122, 9.825, 14.862], [2.214, 6.454, 14.832], [3.226, 2.88, 17.733], [5.231, 1.3, 12.832], [6.942, 8.654, 14.369], [6.63, 1.499, 14.429], [2.759, 10.131, 19.393], [3.661, 3.876, 16.0], [9.668, 6.39, 12.63], [2.446, 0.512, 14.214], [8.631, 7.505, 14.122], [7.346, 2.514, 12.8]]}, "structure_after_r2SCAN": {"cell_angstrom": [10.5, 10.5, 29.0], "elements": "O O O O O Si Si O O O O O O O Si O O Si O O O Si Si Si Si O O Si O O O Si O Si O O O O O O O Si O O O Si O Si O O Si Si O O Si O Si O O Si Si O O O Si O Si O O Si O Si O O O O Hf Hf O Hf Hf O O O O O O O O Hf O O Hf Hf O Hf O Hf Hf O O O Hf O Hf Hf O Hf O Hf O O O O Hf O Hf Hf O Hf O Hf O Hf O O O O O O O O O O O O O O O Hf Hf Hf O O O Mg O O O O O Zr Mg O O Zr O O Zr Zr O Zr Zr O O O", "tags": "0001000011000001111000010111010011111001001001101011111011010011100111102112122122111112222121222111112112221121221212221112111222121122212121121111111111111111111111", "positions_angstrom": [[8.595, 2.858, 5.349], [7.49, 2.323, 7.66], [4.572, 2.184, 7.944], [3.608, 2.231, 10.492], [8.938, 7.068, 8.601], [7.246, 3.088, 6.251], [4.482, 1.883, 6.355], [7.182, 4.684, 6.533], [1.976, 3.915, 15.443], [4.616, 0.123, 9.667], [0.291, 10.341, 8.014], [3.583, 8.041, 5.898], [9.866, 8.601, 6.308], [5.073, 6.066, 6.462], [10.054, 2.414, 5.952], [10.254, 4.531, 11.803], [1.113, 3.059, 10.241], [4.766, 1.705, 9.476], [3.19, 4.776, 10.19], [5.875, 2.416, 5.671], [7.478, 7.368, 6.499], [3.532, 6.531, 6.502], [8.811, 2.454, 8.582], [2.135, 10.318, 14.502], [6.568, 6.095, 7.036], [9.076, 3.766, 9.532], [5.919, 8.954, 12.51], [10.052, 0.626, 13.522], [2.935, 6.519, 8.022], [2.486, 3.467, 12.472], [10.207, 0.818, 5.614], [3.209, 9.513, 6.485], [5.601, 6.516, 11.717], [0.69, 9.403, 11.266], [0.634, 8.019, 12.094], [2.754, 9.012, 13.785], [8.974, 1.137, 9.506], [2.65, 5.409, 5.688], [6.499, 6.269, 8.657], [6.175, 2.235, 10.118], [4.184, 0.282, 6.11], [2.167, 3.931, 6.229], [0.794, 5.523, 9.534], [8.343, 9.506, 8.127], [10.048, 2.59, 7.562], [7.71, 6.886, 9.668], [10.195, 2.185, 13.874], [9.527, 10.202, 9.024], [8.462, 6.334, 11.002], [0.786, 3.398, 5.526], [2.575, 3.4, 10.858], [5.644, 8.047, 11.202], [9.966, 9.244, 10.21], [2.095, 9.71, 10.492], [10.475, 4.252, 10.23], [2.064, 4.099, 7.863], [3.473, 9.469, 9.665], [6.536, 10.571, 15.297], [1.741, 9.798, 5.89], [5.556, 5.351, 12.804], [8.673, 8.107, 7.332], [3.147, 9.31, 8.088], [4.23, 8.256, 10.43], [4.236, 5.583, 13.744], [8.023, 4.927, 14.836], [3.262, 2.797, 5.824], [2.335, 5.307, 8.934], [6.905, 8.209, 10.2], [5.437, 3.964, 11.965], [6.308, 2.601, 11.692], [7.613, 3.406, 15.369], [0.245, 10.005, 6.424], [4.435, 3.453, 22.895], [5.659, 3.441, 19.262], [2.559, 10.32, 16.047], [1.993, 3.452, 22.956], [9.547, 1.675, 18.758], [3.143, 5.202, 22.53], [9.643, 8.701, 20.941], [1.555, 10.243, 17.699], [0.554, 6.951, 21.431], [9.684, 10.456, 22.892], [0.908, 7.389, 15.306], [2.523, 5.486, 18.216], [5.562, 8.842, 17.386], [5.602, 10.516, 19.293], [0.246, 10.72, 12.118], [9.683, 3.456, 22.894], [7.242, 3.454, 22.949], [3.142, 1.701, 22.529], [6.922, 1.704, 21.131], [8.3, 3.64, 18.714], [8.389, 5.203, 22.523], [4.287, 4.978, 18.856], [1.993, 10.45, 22.954], [0.556, 3.453, 21.426], [9.645, 1.71, 20.938], [1.628, 3.602, 17.695], [4.269, 1.844, 18.834], [8.141, 6.88, 18.705], [3.142, 6.432, 15.931], [8.229, 1.624, 17.196], [3.142, 8.7, 22.532], [7.991, 5.723, 16.261], [1.476, 6.904, 17.182], [5.804, 6.954, 21.421], [6.918, 5.204, 21.132], [8.389, 8.702, 22.524], [5.194, 6.902, 19.125], [6.909, 3.291, 17.368], [4.395, 1.704, 20.944], [8.106, 8.732, 16.841], [7.242, 6.954, 22.947], [4.435, 10.456, 22.901], [9.302, 8.626, 18.792], [4.394, 8.708, 20.944], [4.306, 8.864, 18.88], [8.392, 1.704, 22.521], [1.671, 1.702, 21.14], [0.558, 10.451, 21.425], [10.737, 6.98, 19.245], [9.485, 5.307, 18.84], [10.718, 5.157, 17.269], [5.805, 3.453, 21.422], [8.281, 10.37, 18.95], [2.563, 8.351, 18.11], [2.933, 3.3, 19.399], [1.669, 5.204, 21.144], [1.995, 6.951, 22.962], [4.438, 6.954, 22.898], [10.737, 10.419, 19.323], [7.243, 10.454, 22.949], [5.713, 1.69, 17.334], [0.704, 1.698, 17.505], [9.64, 5.209, 20.939], [4.391, 5.207, 20.942], [9.684, 6.953, 22.903], [10.75, 3.496, 19.298], [1.67, 8.698, 21.143], [6.878, 10.464, 17.434], [5.804, 10.454, 21.426], [6.646, 7.077, 17.062], [1.271, 5.82, 13.237], [6.92, 8.704, 21.132], [6.187, 7.549, 15.208], [9.816, 8.48, 15.452], [10.654, 8.75, 17.276], [5.536, 5.06, 17.083], [8.482, 10.71, 13.733], [9.492, 5.016, 14.177], [6.908, 5.337, 13.721], [0.804, 3.836, 13.692], [3.88, 2.179, 13.224], [5.064, 3.0, 14.68], [0.421, 10.186, 14.601], [2.519, 7.069, 14.105], [3.667, 3.237, 17.226], [5.586, 1.44, 12.628], [7.052, 8.905, 14.114], [6.951, 1.774, 14.197], [3.118, 10.698, 18.834], [3.988, 4.423, 15.565], [9.805, 6.526, 12.532], [2.444, 1.182, 13.806], [8.783, 7.825, 13.854], [7.691, 2.671, 12.496]]}, "run_times": ["melt and quench of 2 cells with the learned potential PET-MAD, 64 runs (166 atoms): 2,265 to 5,915 s each on 4 vCPUs (AMD EPYC, Intel Xeon).", "r²SCAN relaxation, 128 runs (166 atoms): 116 to 1,186 s each on 16 vCPUs (AMD EPYC, Intel Xeon).", "HSE06 single point, 4 runs (166 atoms): 663 to 795 s each on 16 vCPUs (AMD EPYC, Intel Xeon)."]}